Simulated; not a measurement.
{"formula": "Cu2MgSiSeS3", "space_group": "Cm", "property": "point defect", "of": {"defect": "Li on Mg's site"}, "method": {"name": "r²SCAN supercell at one k-point, searched from several starting structures in PBEsol, corrected for its size, and set against HSE06's band edges", "program": "VASP 6.6.1, with our DFT code for the band edges and the permittivity, and pydefect 0.10.1 for the correction", "known_error": "Twenty-four acceptors' levels were 0.26 eV from measured ones on average, and mostly too deep; formation energies were 0.5 eV off for Schottky and Frenkel pairs, nearly all in halides, and a like calculation of neutral oxygen vacancies was 0.8 eV off."}, "notes": ["Charges from +1 to −1 were calculated, in a supercell of 48 atoms whose images lie 10.1 Å apart. There, at one mean-value k-point, away from Γ, VASP relaxed eight defect structures with PBEsol, and then, with r²SCAN, the best at each charge that the defect held. A relaxation stops, often at its first step in the second functional, once it is predicted to gain under 4 meV more in the first or 8 meV in the second, and that gain is counted. One that runs out of steps may have up to 50 meV left. The size correction (after Kumagai and Oba) uses a static permittivity of 8.4 to 8.6 by axis.", "The remaining notes are on the crystal's structure and ground state.", "r²SCAN puts Cu's and Ag's filled d levels too high, so such a compound's gap is typically 0.6 to 1.1 eV too narrow, and can close."], "caution": "Some of these results are doubtful; see the notes after them.", "structure": {"cell": {"a": 7.73, "b": 7.718, "c": 6.441, "beta": 126.28}, "sites": [["Cu", "4b", 0, 0.236, 0], ["Mg", "2a", 0.4921, 0, 0.4727], ["Si", "2a", 0.9837, 0, 0.4826], ["Se", "2a", 0.3494, 0, 0.746], ["S", "2a", 0.8867, 0, 0.7336], ["S", "4b", 0.3639, 0.2769, 0.234]], "relaxed_in": "r²SCAN", "starting_structure": "a calculated one from the Open Quantum Materials Database"}, "values": {"host_band_gap_eV": 2.69, "stable_charges": [0, -1], "transition_levels": [{"charges": "0/-1", "above_valence_band_eV": 0.17, "below_conduction_band_eV": 2.52, "kind": "shallow acceptor"}], "formation_energy_with_fermi_level_at_valence_band_top_eV": {"0": 0.76, "-1": 0.93}, "formation_energy_with_fermi_level_in_mid_gap_eV": -0.41, "growth_for_these_energies": {"favours_the_defect": "most", "chemical_potentials_from_elements_at_0_K_eV": {"Li": -1.97, "Mg": -2.5}, "in_equilibrium_with": ["the phases into which the crystal would decompose, in its place", "elemental Cu", "solid Cu₃SiS₄ from Alexandria", "solid Mg₂SiS₄ from the Materials Project", "solid Li₂MgSiS₄ from Alexandria"]}}, "ground_state": {"method": "r²SCAN", "program": "our DFT code", "energy_above_hull_meV_per_atom": 15, "magnetic_order": "none"}, "notes_on_the_results": {"notes": ["Aligned by the mean electrostatic potential, HSE06's valence-band top lies 0.72 eV below r²SCAN's, and its conduction-band bottom 0.07 eV above r²SCAN's, whose gap is 1.89 eV with the supercell's settings. Unless it is said below, a deep level stays put while those edges move, so its depth changes by that edge's shift.", "The level (0/−1) is shallow: no deeper state of its hole was found by a search that began in PBEsol, and a hydrogen-like model with a calculated band mass of 0.9 free-electron masses binds it by roughly 0.17 eV.", "At a charge of −1, it has 3 S at 2.44 Å and 1 Se at 2.53 Å, where Mg had 3 S at 2.47 Å and 1 Se at 2.57 Å.", "These energies put the crystal 15 meV per atom above its competing phases of other formulas, which is within the functional's error, so it is taken as level with them, which narrows the chemical potentials' range or fixes them.", "With the Fermi level less than 1.76 eV below the conduction-band bottom its energy is below zero, so it would form until it had pushed the Fermi level back.", "Only the nearest neighbours are listed, so longer bonds may be left out. HSE06 often makes so wide a gap too narrow, by a few tenths of an eV or, in the widest, by over 2 eV, so levels may lie further from one edge or both than is given, and one just inside the true gap may be missed. The edges' error also passes into the formation energies of charged states, and of those with a shallow or localised carrier."]}, "run_times": {"this_property": ["Our DFT code, r²SCAN single point (8 atoms, 60 k-points): 10 s on 4 vCPUs (AMD EPYC).", "Our DFT code, HSE06 single point with band energies (8 atoms, 60 k-points, bands at 3 k-points): 53 s on 16 vCPUs (AMD EPYC).", "Our DFT code, r²SCAN single point with band energies (8 atoms, 128 k-points, bands at 4 k-points): 16 s on 4 vCPUs (AMD EPYC).", "Our DFT code, r²SCAN DFPT Γ-point phonons, permittivity and Born charges with their ground state (8 atoms, 100 k-points, further k-points of its own for the field's response): 38 s on 16 vCPUs (AMD EPYC).", "pydefect, finite-size charge corrections, 7 runs: 2 s each on 4 vCPUs (AMD EPYC), summing to 14 s.", "Its runs, timed or not, include those on the perfect crystal, and any on an element, but not those behind its hull of competing phases."]}}